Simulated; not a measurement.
{"formula": "RbBi(SeO4)2", "space_group": "R-3", "property": "refractive index and optical absorption", "method": {"name": "r²SCAN with spin–orbit coupling, by independent particles, with the shift that would give HSE06's gap without the coupling, and without excitons, local fields or phonons", "program": "dft", "known_error": "In our tests it missed 15 measured gaps of compounds of Tl, Pb or Bi by 0.4 eV on average, mostly too low, and eight refractive indices were 4% too high."}, "notes": ["Each transition is smeared by 0.1 eV, which limits how well an onset is placed.", "The remaining notes are on the crystal's structure and ground state.", "With spin–orbit coupling a gap in r²SCAN is usually too narrow, so it needn't be nearer the real one than the gap without."], "values": {"refractive_index_at_long_wavelengths": 1.83, "electronic_permittivity": 3.36, "refractive_index_at_589_nm": 1.88, "refractive_index_at_589_nm_by_polarisation": {"across c": 1.87, "along c": 1.9}, "birefringence_at_long_wavelengths": 0.025, "birefringence_at_589_nm": 0.028, "abbe_number": 25, "onset_of_direct_absorption_at_1_per_μm_eV": 4.44, "onset_above_band_gap_eV": 0.08, "onset_of_direct_absorption_at_10_per_μm_eV": 4.55, "direct_absorption_at_589_nm_per_μm": 0, "efficiency_of_an_ideal_solar_cell_0.5_μm_thick_by_direct_absorption_percent": 0.0}, "structure": {"cell": {"a": 5.299, "c": 24.871}, "sites": [["Rb", "3a", 0, 0, 0], ["Bi", "3b", 0, 0, 0.5], ["Se", "6c", 0, 0, 0.2464], ["O", "6c", 0, 0, 0.3114], ["O", "18f", -0.0042, 0.2918, 0.2231]], "relaxed_in": "r²SCAN", "starting_structure": "a calculated one from the Alexandria database"}, "ground_state": {"method": "r²SCAN", "program": "dft", "energy_above_hull_meV_per_atom": 16, "magnetic_order": "none"}, "notes_on_the_results": {"notes": ["Every transition is moved up by 0.93 eV, which without the coupling would make the least direct gap 4.88 eV, as in HSE06. The coupling narrows r²SCAN's least direct gap by 0.44 eV, to 3.51 eV, which the shift makes 4.44 eV. It narrows r²SCAN's band gap by 0.44 eV, and the same change turns the 4.80 eV in HSE06 into 4.36 eV.", "The polarisations' onsets lie close together: their spread, from where one reaches 1 per μm to where all do, is 0.01 eV.", "Up to 11 eV, the mean ε₂, smoothed by 0.1 eV, has 5 peaks, of which the lowest in energy and the most prominent are 3.5 at 4.7 eV, 3.0 at 5.9 eV, 4.0 at 6.5 eV and 3.6 at 7.6 eV.", "Without the coupling, by the same functional and shift, absorption would reach 1 per μm at 4.90 eV, which is 0.10 eV above its band gap of 4.80 eV; the spread between polarisations would be 0.28 eV; the index at 589 nm would be 1.84; the Abbe number would be 31.4; a film's efficiency would be 0.0%.", "The remaining notes are on the crystal's structure and ground state.", "The crystal lies 16 meV per atom above another structure of this formula, one built by analogy with a form of RbLaSe₂O₈, in space group P2_1/c.", "Without spin–orbit coupling, a wide gap in r²SCAN of an oxide of Bi is typically within about 10% of the measured edge of absorption."]}, "run_times": {"this_property": ["r²SCAN single point (12 atoms, 49 k-points): 8 s on 4 vCPUs (Intel Xeon).", "HSE06 single point with band energies (12 atoms, 32 k-points, bands at 2 k-points): 22 s on 16 vCPUs (Intel Xeon).", "r²SCAN+SOC single point with band energies (12 atoms, 49 k-points, with a search for the band edges over many further k-points): 10 s on 16 vCPUs (Intel Xeon).", "r²SCAN+SOC single point with independent-particle optics (12 atoms, 108 k-points, 2,916-point k-mesh for the optics, 188 bands): 9.0 min on 16 vCPUs (Intel Xeon).", "r²SCAN single point with independent-particle optics (12 atoms, 108 k-points, 2,916-point k-mesh for the optics, 94 bands): 24 s on 16 vCPUs (AMD EPYC).", "r²SCAN single point with independent-particle optics (12 atoms, 81 k-points, 94 bands, k·p interpolation between the k-points): 37 s on 4 vCPUs (Intel Xeon).", "Together these used 2.7 vCPU-hours."]}}